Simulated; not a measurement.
{"formula": "Y2Mn4Cu3C3", "space_group": "C2/c", "property": "orbital make-up of the electronic states", "method": {"name": "r²SCAN, with Löwdin's projections of the states", "program": "our DFT code", "known_error": "In our tests on 61 crystals, our DFT code and VASP agreed within 0.05 eV on a centre and 1 point on a share nine times in ten, but another choice of orbitals often changes a share by 10 to 60% of itself, and typically moves a centre by 0.1 eV, or by 0.3 for an early metal's d and 0.7 for a metal's p."}, "notes": ["Our DFT code projects the states on free atoms' orbitals, made orthogonal by Löwdin's method, and our own script averages over energy, so counts and shares are approximate.", "A shell's centre is the mean energy of the middle 80% of its filled states, over all its element's atoms, and its marks are the means around their 10% and 90% points. Its count includes its share of the bonds, so a formally empty shell has one too.", "Energies are from the Fermi level, and states are counted down to −12 eV, or −17 for Y 4d and C 2p. A shell may have gaps between its marks, so its centre is a mean and needn't be a level. Weight in a distant band can pull a mark far out, and the centre too.", "Densities of states are of both spins, and are converged to about 5%, except beside narrow peaks and in dips. Those at the Fermi level are averaged over about 0.1 eV, so beside a steep edge they take in its tail.", "The rest of the states lies in shells that aren't named, such as most elements' outer s, or in no orbital, as between the atoms. Most metals' empty p shells aren't projected on, so their neighbours' counts and shares take in part of that weight.", "The d shell of Y is wide enough to take in part of the neighbours' states, so its weight in the filled states and at the Fermi level can be too high.", "The remaining notes are on the crystal's structure and ground state.", "r²SCAN can give a metal moments that are too large, or that the real one lacks, and can choose the wrong order."], "values": {"filled_shells": {"Y 4d": {"electrons_per_atom": 2.2, "centre_eV": -3.15, "lower_mark_eV": null, "upper_mark_eV": -0.5}, "Mn 3d": {"electrons_per_atom": 5.7, "centre_eV": -2.86, "lower_mark_eV": -5.3, "upper_mark_eV": -0.8}, "Cu 3d": {"electrons_per_atom": 9.7, "centre_eV": -3.02, "lower_mark_eV": -3.8, "upper_mark_eV": -2.1}, "C 2p": {"electrons_per_atom": 3.4, "centre_eV": -4.18, "lower_mark_eV": -6.0, "upper_mark_eV": -1.4}}, "states_at_the_fermi_level_per_eV_per_atom": 0.52, "mean_states_per_eV_per_atom_in_ranges_from_the_fermi_level": {"−1.5 to 0 eV": 0.59, "−0.3 to 0 eV": 0.41, "0 to 0.3 eV": 0.6, "0 to 1.5 eV": 0.59}, "shares_at_the_fermi_level_percent": {"Mn 3d": 52, "Y 4d": 16, "C 2p": 8, "Cu 3d": 5, "the rest": 18}, "states_at_the_fermi_level_per_eV_per_atom_of_its_element": {"Y 4d": 0.51, "Mn 3d": 0.81, "Cu 3d": 0.11, "C 2p": 0.17}}, "structure": {"cell": {"a": 9.166, "b": 5.261, "c": 13.253, "beta": 103.75}, "sites": [["Y", "8f", 0.0386, 0.0815, 0.8775], ["Mn", "8f", 0.1097, 0.4049, 0.0751], ["Mn", "8f", 0.2313, 0.4222, 0.4248], ["Cu", "4e", 0, 0.4236, 0.25], ["Cu", "8f", 0.2526, 0.3388, 0.7482], ["C", "4c", 0.25, 0.25, 0], ["C", "8f", 0.0906, 0.2736, 0.4992]], "relaxed_in": "r²SCAN", "starting_structure": "a calculated one from the Open Quantum Materials Database"}, "ground_state": {"method": "r²SCAN", "program": "our DFT code", "energy_above_hull_meV_per_atom": 94, "magnetic_order": "antiferromagnetic"}, "notes_on_the_results": {"notes": ["Part of Y 4d lies far down, among the s bands, which pull its lower mark down to −8.5 eV, so that isn't given as a value.", "Within 1.5 eV of the Fermi level the density of states, per eV and atom and averaged over about 0.1 eV, is highest (0.88) at −1.40 eV. Within 1.5 eV of the Fermi level it is lowest (0.39) at −0.15 eV."]}, "run_times": {"this_property": ["Our DFT code, r²SCAN single point with density of states (24 atoms, 8×8×8 k-mesh, 15×15×15 k-mesh for the density of states, spin-polarised): 47 min on 16 vCPUs (Intel Xeon)."]}}